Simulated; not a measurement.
{"formula": "MnNi3", "space_group": "R-3m", "property": "magnetic ground state among collinear orders", "method": {"name": "r²SCAN", "program": "dft", "known_error": "On metals of V to Ni other than oxides and halides in our tests, it told rightly whether a magnet has a net moment or is an antiferromagnet in 82 of 96, made strong magnets' net moments 14% too large on average, and gave moments to 13 of 22 that have no magnetic order. Its competing phases and elements may have used any of our builds. Put on one zero, their energies agreed within 0.13 meV per atom in nine of ten, but about one magnetic run in fifty ended in another state."}, "notes": ["The moments are spins alone, and a site's is that within a sphere whose radius is about 0.4 of its atom's shortest bond.", "A label such as Mn1 counts that element's sites, in the structure's order.", "Moments that are too large can reverse the polarisation's sign, as they do in iron.", "In our tests r²SCAN made most magnetic metals' net moments too large, a few by over half. A weak moment can be several times too large, and even a large one may not be real."], "caution": "Some of these results are doubtful; see the notes after them.", "structure": {"cell": {"a": 5.021, "c": 18.431}, "sites": [["Mn", "3a", 0, 0, 0], ["Mn", "6c", 0, 0, 0.2205], ["Ni", "9e", 0.5, 0, 0], ["Ni", "18h", 0.1624, 0.8376, 0.5561]], "relaxed_in": "r²SCAN", "starting_structure": "a calculated one from the Alexandria database"}, "values": {"magnetic_order": "ferromagnetic", "kind_of_order_is_decided_in_this_method": true, "net_moment_μB_per_formula_unit": 5.52, "magnetisation_T": 1.44, "site_moments_μB": {"Mn1": 3.49, "Mn2": 3.52, "Ni1": 0.75, "Ni2": 0.74}, "spin_polarisation_at_fermi_level_percent": -58, "list_of_orders": [{"order": "parallel spins", "energy_meV_per_magnetic_atom": 0}, {"order": "spins opposed in 1/3 of the Mn2–Mn2 pairs at 3.52 Å and 1/6 of the Mn1–Mn2 pairs at 3.57 Å", "energy_meV_per_magnetic_atom": 49}, {"order": "spins opposed in all of the Mn2–Mn2 pairs at 3.52 Å and none of the Mn1–Mn2 pairs at 3.57 Å", "energy_meV_per_magnetic_atom": 55}]}, "measured": ["Measured on Ni3Mn (L1_2, Pm-3m): saturation magnetisation 1 T.", "Measured on MnNi3 (Cu3Au(L1_2) type, ordered, Pm-3m): saturation magnetisation 1.09 T (extrapolated to 0 K, highest reported value).", "Measured on Ni3Mn (Cu3Au type, Pm-3m): saturation moment per atom 1.1 μB (0 K, ordered).", "Measured on MnNi3 (Cu3Au(L1_2) type, ordered, Pm-3m): saturation moment per atom 1.1 μB (extrapolated to 0 K, highest reported value).", "Measured on MnNi3 (Cu3Au type (L1_2), Pm-3m): saturation moment per atom 1.02 μB."], "ground_state": {"method": "r²SCAN", "program": "dft", "energy_above_hull_meV_per_atom": 24}, "notes_on_the_results": {"notes": ["By their coarse meshes of k-points, the list's energies can be several meV off.", "The polarisation is averaged over about 0.1 eV, and is negative since it favours the minority spin.", "The crystal lies 24 meV per atom above another structure of this formula, a measured one (COD 1523338) in space group Pm-3m.", "This is the lowest state found from 13 collinear starts. The list's distances and energies, per Mn or Ni atom, are from rougher runs with fewer k-points, on the structure relaxed from parallel spins. With the two compared states relaxed and with the full k-points, the best other state of short period (spins opposed in all of the Mn2–Mn2 pairs at 3.52 Å and none of Mn1–Mn2 at 3.57 Å) lies 53 meV per Mn or Ni atom higher. An order that turns over less often, as with two layers up and two down, or unevenly, as with one spin in four, lies closer to parallel spins, at +49 meV per Mn or Ni atom in the rougher runs, but isn't counted as the best other state. The list leaves out further states, from +57 up."]}}